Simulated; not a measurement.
{"series": "A dangling bond takes a halogen from a molecule (the etchant: BCl₃; the atom's end groups: none; the atom's bonds to the solid: 3)", "what_changes": "the surface and its site", "about": "These values are gathered from the members' own records, and the series may have further members that aren't given here. A pair of members is compared in the methods that have both. The methods disagree on it if two put it in opposite orders, each by more than any stated margin, and it's otherwise too close to tell if one is within that margin. Signs are counted likewise. A percentage is null where the mean size is within the margin. Agreement between methods doesn't show that they're right.", "quantities": [{"quantity": "the barrier from the lowest earlier minimum on the surface to the saddle, in eV", "methods_and_checks": [{"for": ["Si(100)-(2×1), with one Cl on each dimer atom; site 1; (*Si)₂(*SiCl)Si", "Si(111), with one F on each top Si atom; site 1; (*Si)₃Si"], "about": "Plane-wave PAW DFT on slabs in the DFT code, with no zero-point terms. A learned potential proposed the structures, r²SCAN+rVV10 converged them, and any other method is a single point on those. For five abstractions of H from silanes and germane by H or Br atoms in the gas, whose measured activation energies are 0.03 to 0.22 eV, r²SCAN+rVV10 and HSE06-D3(BJ) gave no barrier, and CCSD(T) on r²SCAN+rVV10's paths was 67% too low, so all missed our mark. RPBE has no dispersion term, so can put a state that dispersion binds, as it does a large adsorbed molecule, far too high. The methods' agreement is therefore also counted without it. A value “on a cluster” is a hybrid's on the slab, corrected to the named method on a cluster that is cut from it, and so isn't independent of that hybrid's."}, {"for": ["Si(100)-(2×1), with one F on each dimer atom; site 1; (*Si)₂(*SiF)Si"], "about": "Plane-wave PAW DFT on slabs in the DFT code, with no zero-point terms. A learned potential proposed the structures, r²SCAN+rVV10 converged them, and any other method is a single point on those. For five abstractions of H from silanes and germane by H or Br atoms in the gas, whose measured activation energies are 0.03 to 0.22 eV, r²SCAN+rVV10 and HSE06-D3(BJ) gave no barrier, and CCSD(T) on r²SCAN+rVV10's paths was 67% too low, so all missed our mark. RPBE has no dispersion term, so can put a state that dispersion binds, as it does a large adsorbed molecule, far too high. The methods' agreement is therefore also counted without it."}], "members": [{"member": "Si(100)-(2×1), with one Cl on each dimer atom; site 1; (*Si)₂(*SiCl)Si", "note": "Its own record lists a doubt.", "r²SCAN+rVV10": 1.0, "CCSD(T) on a cluster": 1.24, "HSE06-D3(BJ)": 1.15, "rev-vdW-DF2": 1.01, "RPBE": 1.19, "ωB97M-V on a cluster": 1.28}, {"member": "Si(100)-(2×1), with one F on each dimer atom; site 1; (*Si)₂(*SiF)Si", "note": "No path was found."}, {"member": "Si(111), with one F on each top Si atom; site 1; (*Si)₃Si", "note": "Its own record lists a doubt.", "r²SCAN+rVV10": 1.03, "CCSD(T) on a cluster": 1.28, "HSE06-D3(BJ)": 1.18, "rev-vdW-DF2": 0.98, "RPBE": 1.08, "ωB97M-V on a cluster": 1.31}], "agreement": {"margin": 0.03, "all methods but CCSD(T) on a cluster and RPBE and ωB97M-V on a cluster": {"on_each_member's_sign": {"agree": 2, "disagree": 0}, "on_each_pair's_order": {"agree": 0, "disagree": 0, "too_close_to_tell": 1}}, "all methods": {"on_each_member's_sign": {"agree": 2, "disagree": 0}, "on_each_pair's_order": {"agree": 0, "disagree": 1}}, "HSE06-D3(BJ) against r²SCAN+rVV10": {"on_each_member's_sign": {"agree": 2, "disagree": 0}, "on_each_pair's_order": {"agree": 0, "disagree": 0, "too_close_to_tell": 1}, "mean_difference": 0.15, "mean_absolute_difference_as_percent_of_the_mean_size": 14.8, "mean_absolute_difference_in_changes_between_members_as_percent_of_their_mean_size": 0.0}, "rev-vdW-DF2 against r²SCAN+rVV10": {"on_each_member's_sign": {"agree": 2, "disagree": 0}, "on_each_pair's_order": {"agree": 0, "disagree": 0, "too_close_to_tell": 1}, "mean_difference": -0.02, "mean_absolute_difference_as_percent_of_the_mean_size": 3.0, "mean_absolute_difference_in_changes_between_members_as_percent_of_their_mean_size": 200.0}, "CCSD(T) on a cluster against r²SCAN+rVV10": {"on_each_member's_sign": {"agree": 2, "disagree": 0}, "on_each_pair's_order": {"agree": 0, "disagree": 0, "too_close_to_tell": 1}, "mean_difference": 0.245, "mean_absolute_difference_as_percent_of_the_mean_size": 24.1, "mean_absolute_difference_in_changes_between_members_as_percent_of_their_mean_size": 33.3}, "RPBE against r²SCAN+rVV10": {"on_each_member's_sign": {"agree": 2, "disagree": 0}, "on_each_pair's_order": {"agree": 0, "disagree": 0, "too_close_to_tell": 1}, "mean_difference": 0.12, "mean_absolute_difference_as_percent_of_the_mean_size": 11.8, "mean_absolute_difference_in_changes_between_members_as_percent_of_their_mean_size": 466.7}, "ωB97M-V on a cluster against r²SCAN+rVV10": {"on_each_member's_sign": {"agree": 2, "disagree": 0}, "on_each_pair's_order": {"agree": 0, "disagree": 0, "too_close_to_tell": 1}, "mean_difference": 0.28, "mean_absolute_difference_as_percent_of_the_mean_size": 27.6, "mean_absolute_difference_in_changes_between_members_as_percent_of_their_mean_size": 0.0}}}, {"quantity": "the largest rise on the whole way from the reactants to the products, any desorption included, in eV", "methods_and_checks": [{"for": ["Si(100)-(2×1), with one Cl on each dimer atom; site 1; (*Si)₂(*SiCl)Si", "Si(111), with one F on each top Si atom; site 1; (*Si)₃Si"], "about": "Plane-wave PAW DFT on slabs in the DFT code, with no zero-point terms. A learned potential proposed the structures, r²SCAN+rVV10 converged them, and any other method is a single point on those. For five abstractions of H from silanes and germane by H or Br atoms in the gas, whose measured activation energies are 0.03 to 0.22 eV, r²SCAN+rVV10 and HSE06-D3(BJ) gave no barrier, and CCSD(T) on r²SCAN+rVV10's paths was 67% too low, so all missed our mark. RPBE has no dispersion term, so can put a state that dispersion binds, as it does a large adsorbed molecule, far too high. The methods' agreement is therefore also counted without it. A value “on a cluster” is a hybrid's on the slab, corrected to the named method on a cluster that is cut from it, and so isn't independent of that hybrid's."}, {"for": ["Si(100)-(2×1), with one F on each dimer atom; site 1; (*Si)₂(*SiF)Si"], "about": "Plane-wave PAW DFT on slabs in the DFT code, with no zero-point terms. A learned potential proposed the structures, r²SCAN+rVV10 converged them, and any other method is a single point on those. For five abstractions of H from silanes and germane by H or Br atoms in the gas, whose measured activation energies are 0.03 to 0.22 eV, r²SCAN+rVV10 and HSE06-D3(BJ) gave no barrier, and CCSD(T) on r²SCAN+rVV10's paths was 67% too low, so all missed our mark. RPBE has no dispersion term, so can put a state that dispersion binds, as it does a large adsorbed molecule, far too high. The methods' agreement is therefore also counted without it."}], "members": [{"member": "Si(100)-(2×1), with one Cl on each dimer atom; site 1; (*Si)₂(*SiCl)Si", "note": "Its own record lists a doubt.", "r²SCAN+rVV10": 1.15, "CCSD(T) on a cluster": 1.24, "HSE06-D3(BJ)": 1.29, "rev-vdW-DF2": 1.23, "RPBE": 1.32, "ωB97M-V on a cluster": 1.28}, {"member": "Si(100)-(2×1), with one F on each dimer atom; site 1; (*Si)₂(*SiF)Si", "note": "No path was found."}, {"member": "Si(111), with one F on each top Si atom; site 1; (*Si)₃Si", "note": "Its own record lists a doubt.", "r²SCAN+rVV10": 1.15, "CCSD(T) on a cluster": 1.28, "HSE06-D3(BJ)": 1.28, "rev-vdW-DF2": 1.19, "RPBE": 1.21, "ωB97M-V on a cluster": 1.31}], "agreement": {"margin": 0.03, "all methods but CCSD(T) on a cluster and RPBE and ωB97M-V on a cluster": {"on_each_member's_sign": {"agree": 2, "disagree": 0}, "on_each_pair's_order": {"agree": 0, "disagree": 0, "too_close_to_tell": 1}}, "all methods": {"on_each_member's_sign": {"agree": 2, "disagree": 0}, "on_each_pair's_order": {"agree": 0, "disagree": 1}}, "HSE06-D3(BJ) against r²SCAN+rVV10": {"on_each_member's_sign": {"agree": 2, "disagree": 0}, "on_each_pair's_order": {"agree": 0, "disagree": 0, "too_close_to_tell": 1}, "mean_difference": 0.135, "mean_absolute_difference_as_percent_of_the_mean_size": 11.7, "mean_absolute_difference_in_changes_between_members_as_percent_of_their_mean_size": null}, "rev-vdW-DF2 against r²SCAN+rVV10": {"on_each_member's_sign": {"agree": 2, "disagree": 0}, "on_each_pair's_order": {"agree": 0, "disagree": 0, "too_close_to_tell": 1}, "mean_difference": 0.06, "mean_absolute_difference_as_percent_of_the_mean_size": 5.2, "mean_absolute_difference_in_changes_between_members_as_percent_of_their_mean_size": null}, "CCSD(T) on a cluster against r²SCAN+rVV10": {"on_each_member's_sign": {"agree": 2, "disagree": 0}, "on_each_pair's_order": {"agree": 0, "disagree": 0, "too_close_to_tell": 1}, "mean_difference": 0.11, "mean_absolute_difference_as_percent_of_the_mean_size": 9.6, "mean_absolute_difference_in_changes_between_members_as_percent_of_their_mean_size": null}, "RPBE against r²SCAN+rVV10": {"on_each_member's_sign": {"agree": 2, "disagree": 0}, "on_each_pair's_order": {"agree": 0, "disagree": 0, "too_close_to_tell": 1}, "mean_difference": 0.115, "mean_absolute_difference_as_percent_of_the_mean_size": 10.0, "mean_absolute_difference_in_changes_between_members_as_percent_of_their_mean_size": null}, "ωB97M-V on a cluster against r²SCAN+rVV10": {"on_each_member's_sign": {"agree": 2, "disagree": 0}, "on_each_pair's_order": {"agree": 0, "disagree": 0, "too_close_to_tell": 1}, "mean_difference": 0.145, "mean_absolute_difference_as_percent_of_the_mean_size": 12.6, "mean_absolute_difference_in_changes_between_members_as_percent_of_their_mean_size": null}}}, {"quantity": "the saddle's energy from the gas, in eV", "methods_and_checks": [{"for": ["Si(100)-(2×1), with one Cl on each dimer atom; site 1; (*Si)₂(*SiCl)Si", "Si(111), with one F on each top Si atom; site 1; (*Si)₃Si"], "about": "Plane-wave PAW DFT on slabs in the DFT code, with no zero-point terms. A learned potential proposed the structures, r²SCAN+rVV10 converged them, and any other method is a single point on those. For five abstractions of H from silanes and germane by H or Br atoms in the gas, whose measured activation energies are 0.03 to 0.22 eV, r²SCAN+rVV10 and HSE06-D3(BJ) gave no barrier, and CCSD(T) on r²SCAN+rVV10's paths was 67% too low, so all missed our mark. RPBE has no dispersion term, so can put a state that dispersion binds, as it does a large adsorbed molecule, far too high. The methods' agreement is therefore also counted without it. A value “on a cluster” is a hybrid's on the slab, corrected to the named method on a cluster that is cut from it, and so isn't independent of that hybrid's."}, {"for": ["Si(100)-(2×1), with one F on each dimer atom; site 1; (*Si)₂(*SiF)Si"], "about": "Plane-wave PAW DFT on slabs in the DFT code, with no zero-point terms. A learned potential proposed the structures, r²SCAN+rVV10 converged them, and any other method is a single point on those. For five abstractions of H from silanes and germane by H or Br atoms in the gas, whose measured activation energies are 0.03 to 0.22 eV, r²SCAN+rVV10 and HSE06-D3(BJ) gave no barrier, and CCSD(T) on r²SCAN+rVV10's paths was 67% too low, so all missed our mark. RPBE has no dispersion term, so can put a state that dispersion binds, as it does a large adsorbed molecule, far too high. The methods' agreement is therefore also counted without it."}], "members": [{"member": "Si(100)-(2×1), with one Cl on each dimer atom; site 1; (*Si)₂(*SiCl)Si", "note": "Its own record lists a doubt.", "r²SCAN+rVV10": 0.7, "CCSD(T) on a cluster": 0.91, "HSE06-D3(BJ)": 0.77, "rev-vdW-DF2": 0.71, "RPBE": 1.32, "ωB97M-V on a cluster": 0.93}, {"member": "Si(100)-(2×1), with one F on each dimer atom; site 1; (*Si)₂(*SiF)Si", "note": "No path was found."}, {"member": "Si(111), with one F on each top Si atom; site 1; (*Si)₃Si", "note": "Its own record lists a doubt.", "r²SCAN+rVV10": 0.73, "CCSD(T) on a cluster": 0.97, "HSE06-D3(BJ)": 0.83, "rev-vdW-DF2": 0.71, "RPBE": 1.21, "ωB97M-V on a cluster": 1.0}], "agreement": {"margin": 0.03, "all methods but CCSD(T) on a cluster and RPBE and ωB97M-V on a cluster": {"on_each_member's_sign": {"agree": 2, "disagree": 0}, "on_each_pair's_order": {"agree": 0, "disagree": 0, "too_close_to_tell": 1}}, "all methods": {"on_each_member's_sign": {"agree": 2, "disagree": 0}, "on_each_pair's_order": {"agree": 0, "disagree": 1}}, "HSE06-D3(BJ) against r²SCAN+rVV10": {"on_each_member's_sign": {"agree": 2, "disagree": 0}, "on_each_pair's_order": {"agree": 0, "disagree": 0, "too_close_to_tell": 1}, "mean_difference": 0.085, "mean_absolute_difference_as_percent_of_the_mean_size": 11.9, "mean_absolute_difference_in_changes_between_members_as_percent_of_their_mean_size": 100.0}, "rev-vdW-DF2 against r²SCAN+rVV10": {"on_each_member's_sign": {"agree": 2, "disagree": 0}, "on_each_pair's_order": {"agree": 0, "disagree": 0, "too_close_to_tell": 1}, "mean_difference": -0.005, "mean_absolute_difference_as_percent_of_the_mean_size": 2.1, "mean_absolute_difference_in_changes_between_members_as_percent_of_their_mean_size": 100.0}, "CCSD(T) on a cluster against r²SCAN+rVV10": {"on_each_member's_sign": {"agree": 2, "disagree": 0}, "on_each_pair's_order": {"agree": 0, "disagree": 0, "too_close_to_tell": 1}, "mean_difference": 0.225, "mean_absolute_difference_as_percent_of_the_mean_size": 31.5, "mean_absolute_difference_in_changes_between_members_as_percent_of_their_mean_size": 100.0}, "RPBE against r²SCAN+rVV10": {"on_each_member's_sign": {"agree": 2, "disagree": 0}, "on_each_pair's_order": {"agree": 0, "disagree": 0, "too_close_to_tell": 1}, "mean_difference": 0.55, "mean_absolute_difference_as_percent_of_the_mean_size": 76.9, "mean_absolute_difference_in_changes_between_members_as_percent_of_their_mean_size": 466.7}, "ωB97M-V on a cluster against r²SCAN+rVV10": {"on_each_member's_sign": {"agree": 2, "disagree": 0}, "on_each_pair's_order": {"agree": 0, "disagree": 0, "too_close_to_tell": 1}, "mean_difference": 0.25, "mean_absolute_difference_as_percent_of_the_mean_size": 35.0, "mean_absolute_difference_in_changes_between_members_as_percent_of_their_mean_size": 133.3}}}, {"quantity": "the adsorption energy, in eV", "methods_and_checks": ["Plane-wave PAW DFT on slabs in the DFT code, with no zero-point terms. A learned potential proposed the structures, r²SCAN+rVV10 converged them, and any other method is a single point on those. For five abstractions of H from silanes and germane by H or Br atoms in the gas, whose measured activation energies are 0.03 to 0.22 eV, r²SCAN+rVV10 and HSE06-D3(BJ) gave no barrier, and CCSD(T) on r²SCAN+rVV10's paths was 67% too low, so all missed our mark. RPBE has no dispersion term, so can put a state that dispersion binds, as it does a large adsorbed molecule, far too high. The methods' agreement is therefore also counted without it. A value “on a cluster” is a hybrid's on the slab, corrected to the named method on a cluster that is cut from it, and so isn't independent of that hybrid's."], "members": [{"member": "Si(100)-(2×1), with one Cl on each dimer atom; site 1; (*Si)₂(*SiCl)Si", "note": "Its own record lists a doubt.", "r²SCAN+rVV10": -0.3, "CCSD(T) on a cluster": -0.33, "HSE06-D3(BJ)": -0.39, "rev-vdW-DF2": -0.31, "RPBE": 0.14, "ωB97M-V on a cluster": -0.35}, {"member": "Si(111), with one F on each top Si atom; site 1; (*Si)₃Si", "note": "Its own record lists a doubt.", "r²SCAN+rVV10": -0.29, "CCSD(T) on a cluster": -0.31, "HSE06-D3(BJ)": -0.35, "rev-vdW-DF2": -0.28, "RPBE": 0.14, "ωB97M-V on a cluster": -0.31}], "agreement": {"margin": 0.03, "all methods but CCSD(T) on a cluster and RPBE and ωB97M-V on a cluster": {"on_each_member's_sign": {"agree": 2, "disagree": 0}, "on_each_pair's_order": {"agree": 0, "disagree": 0, "too_close_to_tell": 1}}, "all methods": {"on_each_member's_sign": {"agree": 0, "disagree": 2}, "on_each_pair's_order": {"agree": 0, "disagree": 0, "too_close_to_tell": 1}}, "HSE06-D3(BJ) against r²SCAN+rVV10": {"on_each_member's_sign": {"agree": 2, "disagree": 0}, "on_each_pair's_order": {"agree": 0, "disagree": 0, "too_close_to_tell": 1}, "mean_difference": -0.075, "mean_absolute_difference_as_percent_of_the_mean_size": 25.4, "mean_absolute_difference_in_changes_between_members_as_percent_of_their_mean_size": null}, "rev-vdW-DF2 against r²SCAN+rVV10": {"on_each_member's_sign": {"agree": 2, "disagree": 0}, "on_each_pair's_order": {"agree": 0, "disagree": 0, "too_close_to_tell": 1}, "mean_difference": 0.0, "mean_absolute_difference_as_percent_of_the_mean_size": 3.4, "mean_absolute_difference_in_changes_between_members_as_percent_of_their_mean_size": null}, "CCSD(T) on a cluster against r²SCAN+rVV10": {"on_each_member's_sign": {"agree": 2, "disagree": 0}, "on_each_pair's_order": {"agree": 0, "disagree": 0, "too_close_to_tell": 1}, "mean_difference": -0.025, "mean_absolute_difference_as_percent_of_the_mean_size": 8.5, "mean_absolute_difference_in_changes_between_members_as_percent_of_their_mean_size": null}, "RPBE against r²SCAN+rVV10": {"on_each_member's_sign": {"agree": 0, "disagree": 2}, "on_each_pair's_order": {"agree": 0, "disagree": 0, "too_close_to_tell": 1}, "mean_difference": 0.435, "mean_absolute_difference_as_percent_of_the_mean_size": 147.5, "mean_absolute_difference_in_changes_between_members_as_percent_of_their_mean_size": null}, "ωB97M-V on a cluster against r²SCAN+rVV10": {"on_each_member's_sign": {"agree": 2, "disagree": 0}, "on_each_pair's_order": {"agree": 0, "disagree": 0, "too_close_to_tell": 1}, "mean_difference": -0.035, "mean_absolute_difference_as_percent_of_the_mean_size": 11.9, "mean_absolute_difference_in_changes_between_members_as_percent_of_their_mean_size": null}}}, {"quantity": "the reaction energy, in eV", "methods_and_checks": [{"for": ["Si(100)-(2×1), with one Cl on each dimer atom; site 1; (*Si)₂(*SiCl)Si", "Si(111), with one F on each top Si atom; site 1; (*Si)₃Si"], "about": "Plane-wave PAW DFT on slabs in the DFT code, with no zero-point terms. A learned potential proposed the structures, r²SCAN+rVV10 converged them, and any other method is a single point on those. For five abstractions of H from silanes and germane by H or Br atoms in the gas, whose measured activation energies are 0.03 to 0.22 eV, r²SCAN+rVV10 and HSE06-D3(BJ) gave no barrier, and CCSD(T) on r²SCAN+rVV10's paths was 67% too low, so all missed our mark. RPBE has no dispersion term, so can put a state that dispersion binds, as it does a large adsorbed molecule, far too high. The methods' agreement is therefore also counted without it. A value “on a cluster” is a hybrid's on the slab, corrected to the named method on a cluster that is cut from it, and so isn't independent of that hybrid's."}, {"for": ["Si(100)-(2×1), with one F on each dimer atom; site 1; (*Si)₂(*SiF)Si"], "about": "Plane-wave PAW DFT on slabs in the DFT code, with no zero-point terms. A learned potential proposed the structures, r²SCAN+rVV10 converged them, and any other method is a single point on those. For five abstractions of H from silanes and germane by H or Br atoms in the gas, whose measured activation energies are 0.03 to 0.22 eV, r²SCAN+rVV10 and HSE06-D3(BJ) gave no barrier, and CCSD(T) on r²SCAN+rVV10's paths was 67% too low, so all missed our mark. RPBE has no dispersion term, so can put a state that dispersion binds, as it does a large adsorbed molecule, far too high. The methods' agreement is therefore also counted without it."}], "members": [{"member": "Si(100)-(2×1), with one Cl on each dimer atom; site 1; (*Si)₂(*SiCl)Si", "note": "Its own record lists a doubt.", "r²SCAN+rVV10": 0.85, "CCSD(T) on a cluster": 0.91, "HSE06-D3(BJ)": 0.91, "rev-vdW-DF2": 0.92, "RPBE": 1.09, "ωB97M-V on a cluster": 0.94}, {"member": "Si(100)-(2×1), with one F on each dimer atom; site 1; (*Si)₂(*SiF)Si", "note": "Its own record lists a doubt.", "r²SCAN+rVV10": 0.89, "HSE06-D3(BJ)": 0.95, "rev-vdW-DF2": 0.96, "RPBE": 1.03}, {"member": "Si(111), with one F on each top Si atom; site 1; (*Si)₃Si", "note": "Its own record lists a doubt.", "r²SCAN+rVV10": 0.85, "CCSD(T) on a cluster": 0.92, "HSE06-D3(BJ)": 0.93, "rev-vdW-DF2": 0.92, "RPBE": 1.05, "ωB97M-V on a cluster": 0.96}], "agreement": {"margin": 0.03, "all methods but CCSD(T) on a cluster and RPBE and ωB97M-V on a cluster": {"on_each_member's_sign": {"agree": 3, "disagree": 0}, "on_each_pair's_order": {"agree": 1, "disagree": 0, "too_close_to_tell": 2}}, "all methods": {"on_each_member's_sign": {"agree": 3, "disagree": 0}, "on_each_pair's_order": {"agree": 0, "disagree": 1, "too_close_to_tell": 2}}, "HSE06-D3(BJ) against r²SCAN+rVV10": {"on_each_member's_sign": {"agree": 3, "disagree": 0}, "on_each_pair's_order": {"agree": 1, "disagree": 0, "too_close_to_tell": 2}, "mean_difference": 0.0667, "mean_absolute_difference_as_percent_of_the_mean_size": 7.7, "mean_absolute_difference_in_changes_between_members_as_percent_of_their_mean_size": null}, "rev-vdW-DF2 against r²SCAN+rVV10": {"on_each_member's_sign": {"agree": 3, "disagree": 0}, "on_each_pair's_order": {"agree": 2, "disagree": 0, "too_close_to_tell": 1}, "mean_difference": 0.07, "mean_absolute_difference_as_percent_of_the_mean_size": 8.1, "mean_absolute_difference_in_changes_between_members_as_percent_of_their_mean_size": null}, "RPBE against r²SCAN+rVV10": {"on_each_member's_sign": {"agree": 3, "disagree": 0}, "on_each_pair's_order": {"agree": 0, "disagree": 1, "too_close_to_tell": 2}, "mean_difference": 0.193, "mean_absolute_difference_as_percent_of_the_mean_size": 22.4, "mean_absolute_difference_in_changes_between_members_as_percent_of_their_mean_size": null}, "CCSD(T) on a cluster against r²SCAN+rVV10": {"on_each_member's_sign": {"agree": 2, "disagree": 0}, "on_each_pair's_order": {"agree": 0, "disagree": 0, "too_close_to_tell": 1}, "mean_difference": 0.065, "mean_absolute_difference_as_percent_of_the_mean_size": 7.6, "mean_absolute_difference_in_changes_between_members_as_percent_of_their_mean_size": null}, "ωB97M-V on a cluster against r²SCAN+rVV10": {"on_each_member's_sign": {"agree": 2, "disagree": 0}, "on_each_pair's_order": {"agree": 0, "disagree": 0, "too_close_to_tell": 1}, "mean_difference": 0.1, "mean_absolute_difference_as_percent_of_the_mean_size": 11.8, "mean_absolute_difference_in_changes_between_members_as_percent_of_their_mean_size": null}}}]}